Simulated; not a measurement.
{"material": "Hf0.5Zr0.5O2 with Lu on 6.25% of the cation sites and compensating vacancies on 1.56% of the O sites, as a (111) film at 0% biaxial strain", "series": ["Hf0.5Zr0.5O2 with 2 X on cation sites and 1 anion vacancy, in a cell of 32 formula units, as a (111) film at 0% strain: the element X changes", "Fluorite oxides with 2 Lu on cation sites and 1 anion vacancy, in a cell of 32 formula units, as a (111) film at 0% strain: the host changes", "Hf0.5Zr0.5O2 with 2 Lu on cation sites and 1 anion vacancy, in a cell of 32 formula units, as a (111) film: the strain changes"], "method": "Plane-wave PAW DFT in our DFT code, with static nuclei, in a neutral periodic cell of 32 formula units, Hf15Zr15Lu2O63. Structures were searched with the learned potential PET-MAD, which also proposed the steps, and relaxed on r²SCAN+rVV10's forces at the k-point (¼, ¼, ¼). Values in r²SCAN, PBEsol and LDA are each relaxed again in that functional, on its own lattice, and HSE06's are single points on the r²SCAN+rVV10 structures. Energies, gaps and charges are taken on four k-points that include Γ, after a search for lower electronic states, which also tries spin in the main method, and in the others if the gap is narrow. A gap is between the last filled and the first empty level there, a defect's included. The smooth cutoff is centred at 570 eV, or 510 eV in HSE06. The film is a bulk cell with no surfaces, whose plane is held at this strain from the same composition's stress-free polar phase (positive is tensile). It can stretch and shear out of that plane. The polar phase's long axis is a, its polar and spacer layers alternate along b, and its polar axis is c. Space groups are those of the pure oxides. Each phase was tested for a plateau by relaxing its atoms further, towards 0.001 eV/Å, and then its cell if they moved, and any fall of over 0.5 meV per formula unit was kept. The cations are in one fixed quasi-random arrangement. Coordinations are Hoppe's effective ones, with their weighted bond lengths. PET-MAD tried each compensating vacancy or guest anion on each site in turn, separately in each stress-free phase. The search for the tetragonal phase leans against forms in which Hf and Zr lose their eighth bond, and of two searches for a sevenfold phase, one that keeps it whole is preferred to one that half collapses. Each rival phase is clamped to the same plane, in the lowest of the orientations that fit it best. The polar phase has the film's named orientation, and is listed again in its own lowest one, which is the fair match for its rivals. Lattices are in the first one's axes. The orientations that are tried follow the pure phase's shape and symmetry, so with dopants or vacancies an untried one can lie lower. The other methods keep the main one's orientations, which needn't be their lowest, as the functionals differ in how far they favour a denser one. A phase that wasn't found may last in an orientation that fits less well. Two cells' levels are lined up by the mean electrostatic potential at their O atoms. There is no vibrational, surface or interface energy.", "known_errors": ["The checks against measurements give mean differences, for r²SCAN+rVV10 unless another method is named. Our marks were set beforehand. A value's is in brackets, and changes between compositions or stresses have to be within 50% of their size, with 80% going the right way.", "The polar phase's lattice constants, against measured ones of HfO2 with Ce, Y or Zr and of ZrO2: 0.6% off on 16 values (mark 1%). This met our marks.", "The HSE06 gap, against a film of Hf0.5Zr0.5O2: 6% too high on 1 value (mark 10%). This met our marks.", "The tetragonal phase's energy over the monoclinic's at 0 K, against the heats of that change in hot HfO2 and ZrO2: 28% too high on 2 values (mark 30%); the change is 98% off. This missed our marks.", "Whether the dopants with which one lab found a high remanent polarisation (Y, La, Sr, Ba, Nd, Sm and Er) favour polar over monoclinic HfO2, at 6.25%, more than those with a low one (Al, Ga, In, Mg, Co and Ni): 42 of 42 pairs go the right way. This met our marks. The order within either group wasn't tested.", "Which way HfO2's phases move with more Y, Sr, Ba, Mg or Ce, against experiment: 5 of 6 go the right way. This met our marks. The wrong one is Mg's.", "Other dopants weren't checked, nor the effects of vacancies or strain.", "VASP's r²SCAN+rVV10 differs by 6% on 23 energies (of 36 meV per formula unit on average).", "In undoped crystals, on 33 energies (of 47 meV per formula unit on average), the differences from the RPA are 6% for r²SCAN+rVV10, 33% for r²SCAN, 13% for PBEsol, 35% for LDA and 50% for HSE06.", "A doped cell's stress-free phases are searched twice, the second time harder. So a lower form may remain.", "Another quasi-random arrangement of the dopants changed 84 energies between phases by 24% on average, and 28 meV per formula unit at most."], "doubts": ["Some of these results are doubtful; see the notes after them."], "energy_over_the_polar_phase_meV_per_formula_unit": {"monoclinic (P2₁/c)": {"r²SCAN+rVV10": 42.0, "r²SCAN": 23.6, "PBEsol": 32.8, "LDA": 52.3, "HSE06": 11.4, "methods_agree_on_the_sign": "yes"}, "antipolar orthorhombic (Pbca)": {"r²SCAN+rVV10": -13.5, "r²SCAN": -10.1, "PBEsol": -10.8, "LDA": -12.6, "HSE06": -7.5, "methods_agree_on_the_sign": "yes"}, "tetragonal (P4₂/nmc)": {"r²SCAN+rVV10": 26.1, "r²SCAN": 31.1, "PBEsol": 25.2, "LDA": 11.1, "HSE06": 28.5, "methods_agree_on_the_sign": "yes"}, "best-oriented polar": {"r²SCAN+rVV10": 0.0, "r²SCAN": 0.0, "PBEsol": 0.0, "LDA": 0.0, "HSE06": 0.0, "methods_agree_on_the_sign": "too close to tell"}}, "lowest_of_these": {"r²SCAN+rVV10": "antipolar", "r²SCAN": "antipolar", "PBEsol": "antipolar", "LDA": "antipolar", "HSE06": "antipolar"}, "changes": {"from": "Hf0.5Zr0.5O2 with Lu on 6.25% of the cation sites and compensating vacancies on 1.56% of the O sites, stress-free", "the monoclinic (P2₁/c) phase's energy over that of the polar phase in the film's named orientation, in meV per formula unit": {"r²SCAN+rVV10": 74.6, "r²SCAN": 72.6, "PBEsol": 82.2, "LDA": 89.9, "HSE06": 70.3, "methods_agree_on_the_sign": "yes"}, "the antipolar orthorhombic (Pbca) phase's energy over that of the polar phase in the film's named orientation, in meV per formula unit": {"r²SCAN+rVV10": 0.0, "r²SCAN": 0.0, "PBEsol": 0.0, "LDA": 0.0, "HSE06": -0.2, "methods_agree_on_the_sign": "too close to tell"}, "the tetragonal (P4₂/nmc) phase's energy over that of the polar phase in the film's named orientation, in meV per formula unit": {"r²SCAN+rVV10": 2.1, "r²SCAN": 1.3, "PBEsol": 1.9, "LDA": 3.4, "HSE06": 1.7, "methods_agree_on_the_sign": "too close to tell"}, "the polar phase's gap, in eV": {"r²SCAN+rVV10": 0.0, "r²SCAN": 0.0, "PBEsol": 0.0, "LDA": 0.0, "HSE06": 0.0, "methods_agree_on_the_sign": "too close to tell"}, "the polar phase's last filled and first empty levels, in eV": {"HSE06": [0.0, 0.01]}}, "phases": {"polar orthorhombic (Pca2₁)": {"search": "PET-MAD relaxed 17 starts, of which 17 kept this phase, and r²SCAN+rVV10 refined 1.", "r²SCAN+rVV10": {"a_b_c_A": [5.25, 5.052, 5.093], "volume_per_cation_site_A3": 33.77, "by_element": {"Lu": {"coordination": 6.3, "bond_A": 2.217, "bader_charge_e": 2.21}, "Hf": {"coordination": 6.7, "bond_A": 2.131, "bader_charge_e": 2.73}, "Zr": {"coordination": 6.6, "bond_A": 2.142, "bader_charge_e": 2.69}, "O": {"coordination": 3.4, "bond_A": 2.139, "bader_charge_e": -1.36}}, "mean_anion_shifts_from_fluorite_A": {"tetragonal_along_a": 0.342, "polar_along_c": 0.272, "antipolar_along_c": 0.267}, "mean_stress_in_the_plane_GPa": 0.2, "rms_shift_from_the_pure_phase_A": 0.08}, "r²SCAN": {"a_b_c_A": [5.266, 5.063, 5.108]}, "PBEsol": {"a_b_c_A": [5.242, 5.045, 5.086]}, "LDA": {"a_b_c_A": [5.196, 5.008, 5.044]}, "gap_eV": {"r²SCAN+rVV10": 3.79, "r²SCAN": 3.87, "PBEsol": 3.4, "LDA": 3.36, "HSE06": 4.93}, "lowest_sites_found": [{"what": "anion vacancy", "bonded_sites": ["Hf", "Lu", "Zr"], "nearest_dopant_A": 2.0}]}, "monoclinic (P2₁/c)": {"search": "PET-MAD relaxed 18 starts, of which 18 kept this phase, and r²SCAN+rVV10 refined 2.", "r²SCAN+rVV10": {"a_b_c_A": [5.086, 5.189, 5.384], "angles_deg": [85.3, 88.6, 90.4], "volume_per_cation_site_A3": 35.39, "by_element": {"Lu": {"coordination": 6.1, "bond_A": 2.22, "bader_charge_e": 2.22}, "Hf": {"coordination": 6.2, "bond_A": 2.113, "bader_charge_e": 2.73}, "Zr": {"coordination": 6.2, "bond_A": 2.132, "bader_charge_e": 2.69}, "O": {"coordination": 3.2, "bond_A": 2.129, "bader_charge_e": -1.36}}, "mean_stress_in_the_plane_GPa": 3.2}, "r²SCAN": {"a_b_c_A": [5.095, 5.206, 5.412], "angles_deg": [85.2, 88.5, 90.4]}, "PBEsol": {"a_b_c_A": [5.082, 5.187, 5.384], "angles_deg": [85.2, 88.5, 90.3]}, "LDA": {"a_b_c_A": [5.044, 5.139, 5.315], "angles_deg": [85.6, 88.6, 90.3]}, "gap_eV": {"r²SCAN+rVV10": 4.1, "r²SCAN": 4.18, "PBEsol": 3.7, "LDA": 3.65, "HSE06": 5.28}, "last_filled_and_first_empty_levels'_shifts_from_the_polar_phase_eV": {"HSE06": [-0.13, 0.22]}, "lowest_sites_found": [{"what": "anion vacancy", "bonded_sites": ["Hf", "Lu", "Zr"], "nearest_dopant_A": 2.0}]}, "antipolar orthorhombic (Pbca)": {"search": "PET-MAD relaxed 21 starts, of which 21 kept this phase, and r²SCAN+rVV10 refined 2.", "r²SCAN+rVV10": {"a_b_c_A": [5.246, 5.028, 5.093], "angles_deg": [90.2, 90.0, 90.4], "volume_per_cation_site_A3": 33.58, "by_element": {"Lu": {"coordination": 6.4, "bond_A": 2.218, "bader_charge_e": 2.21}, "Hf": {"coordination": 6.8, "bond_A": 2.134, "bader_charge_e": 2.73}, "Zr": {"coordination": 6.7, "bond_A": 2.146, "bader_charge_e": 2.69}, "O": {"coordination": 3.4, "bond_A": 2.142, "bader_charge_e": -1.36}}, "mean_stress_in_the_plane_GPa": 0.5}, "r²SCAN": {"a_b_c_A": [5.257, 5.042, 5.108], "angles_deg": [90.1, 90.1, 90.4]}, "PBEsol": {"a_b_c_A": [5.239, 5.022, 5.086], "angles_deg": [90.2, 90.0, 90.3]}, "LDA": {"a_b_c_A": [5.197, 4.984, 5.044], "angles_deg": [90.2, 90.0, 90.3]}, "gap_eV": {"r²SCAN+rVV10": 3.9, "r²SCAN": 4.0, "PBEsol": 3.52, "LDA": 3.46, "HSE06": 5.06}, "last_filled_and_first_empty_levels'_shifts_from_the_polar_phase_eV": {"HSE06": [-0.1, 0.03]}, "lowest_sites_found": [{"what": "anion vacancy", "bonded_sites": ["Hf", "Lu", "Zr"], "nearest_dopant_A": 2.0}]}, "tetragonal (P4₂/nmc)": {"search": "PET-MAD relaxed 19 starts, of which 19 kept this phase, and r²SCAN+rVV10 refined 3.", "r²SCAN+rVV10": {"a_b_c_A": [5.179, 5.071, 5.082], "angles_deg": [89.8, 90.9, 90.6], "volume_per_cation_site_A3": 33.36, "by_element": {"Lu": {"coordination": 7.5, "bond_A": 2.28, "bader_charge_e": 2.24}, "Hf": {"coordination": 6.6, "bond_A": 2.137, "bader_charge_e": 2.73}, "Zr": {"coordination": 6.8, "bond_A": 2.159, "bader_charge_e": 2.7}, "O": {"coordination": 3.4, "bond_A": 2.155, "bader_charge_e": -1.36}}, "mean_stress_in_the_plane_GPa": 0.3, "rms_shift_from_the_pure_phase_A": 0.12, "share_of_Hf_and_Zr_with_eight_bonds_of_those_that_vacancies_allow": 0.99}, "r²SCAN": {"a_b_c_A": [5.199, 5.083, 5.094], "angles_deg": [89.8, 90.9, 90.6]}, "PBEsol": {"a_b_c_A": [5.166, 5.065, 5.075], "angles_deg": [89.8, 91.0, 90.7]}, "LDA": {"a_b_c_A": [5.108, 5.025, 5.037], "angles_deg": [89.8, 91.1, 90.9]}, "gap_eV": {"r²SCAN+rVV10": 4.51, "r²SCAN": 4.56, "PBEsol": 4.01, "LDA": 3.92, "HSE06": 5.74}, "last_filled_and_first_empty_levels'_shifts_from_the_polar_phase_eV": {"HSE06": [-0.08, 0.73]}, "lowest_sites_found": [{"what": "anion vacancy", "bonded_sites": ["Hf", "Hf", "Zr", "Zr"], "nearest_dopant_A": 4.0}]}, "non-polar orthorhombic (Pbcn)": {"search": "PET-MAD relaxed 2 starts, of which 0 kept this phase, and r²SCAN+rVV10 refined 1.", "not_found": "In r²SCAN+rVV10 it relaxed to a structure nearer to the monoclinic phase. It ended 0.21 Å rms from the pure monoclinic phase, with 0 atoms over 0.7 Å from its sites, and 35% of the way to the Pbcn phase. That end lies at +54.5 meV per formula unit from the polar phase."}, "best-oriented polar": {"search": "PET-MAD relaxed 21 starts, of which 21 kept this phase, and r²SCAN+rVV10 refined 2.", "r²SCAN+rVV10": {"a_b_c_A": [5.25, 5.052, 5.093], "volume_per_cation_site_A3": 33.77, "by_element": {"Lu": {"coordination": 6.3, "bond_A": 2.217, "bader_charge_e": 2.21}, "Hf": {"coordination": 6.7, "bond_A": 2.131, "bader_charge_e": 2.73}, "Zr": {"coordination": 6.6, "bond_A": 2.142, "bader_charge_e": 2.69}, "O": {"coordination": 3.4, "bond_A": 2.139, "bader_charge_e": -1.36}}, "mean_stress_in_the_plane_GPa": 0.2}, "r²SCAN": {"a_b_c_A": [5.266, 5.063, 5.108]}, "PBEsol": {"a_b_c_A": [5.242, 5.045, 5.086]}, "LDA": {"a_b_c_A": [5.196, 5.008, 5.044]}, "gap_eV": {"r²SCAN+rVV10": 3.79, "r²SCAN": 3.87, "PBEsol": 3.4, "LDA": 3.36, "HSE06": 4.93}, "last_filled_and_first_empty_levels'_shifts_from_the_polar_phase_eV": {"HSE06": [0.0, 0.0]}}}, "r²SCAN+rVV10_structure_of_the_polar_phase": {"cell_A": [[10.501, 0.002, 0.014], [-0.01, 10.103, 0.014], [-0.01, 0.002, 10.185]], "fractional_positions": {"Lu": "0.0133 0.0059 0.0018; 0.2304 0.5201 0.2589", "Hf": "0.0160 0.0099 0.4981; 0.9817 0.2406 0.7494; 0.0156 0.5091 0.5031; 0.9836 0.7425 0.2496; 0.2648 0.2418 0.5010; 0.2662 0.7439 0.5020; 0.5015 0.2363 0.2598; 0.4855 0.2413 0.7511; 0.5137 0.5093 0.9975; 0.5136 0.5114 0.4970; 0.4834 0.7417 0.2486; 0.7339 0.0091 0.7520; 0.7662 0.2417 0.9998; 0.7681 0.2417 0.5018; 0.7668 0.7390 0.9971", "Zr": "0.9845 0.2435 0.2490; 0.0155 0.5085 0.0001; 0.9828 0.7416 0.7510; 0.2342 0.0110 0.2523; 0.2320 0.0058 0.7451; 0.2587 0.2329 0.9825; 0.2343 0.5079 0.7484; 0.2642 0.7417 0.9981; 0.5158 0.0080 0.0033; 0.5160 0.0059 0.5027; 0.4853 0.7408 0.7503; 0.7404 0.0065 0.2500; 0.7328 0.5107 0.2494; 0.7328 0.5072 0.7487; 0.7665 0.7426 0.5003", "O": "0.1409 0.1492 0.1258; 0.1176 0.1481 0.3754; 0.1312 0.1455 0.6219; 0.1189 0.1472 0.8672; 0.0758 0.4035 0.1746; 0.1778 0.4089 0.4407; 0.0632 0.4109 0.6840; 0.1861 0.4107 0.9334; 0.1264 0.6548 0.1240; 0.1145 0.6497 0.3790; 0.1348 0.6442 0.6249; 0.1159 0.6402 0.8738; 0.0683 0.9131 0.1950; 0.1868 0.9154 0.4362; 0.0646 0.9097 0.6764; 0.1863 0.9058 0.9217; 0.3848 0.1405 0.1270; 0.3710 0.1100 0.3753; 0.3848 0.1091 0.6245; 0.3674 0.1006 0.8730; 0.4198 0.3520 0.4087; 0.3161 0.3377 0.6793; 0.4280 0.3423 0.9278; 0.3837 0.6057 0.1244; 0.3706 0.6165 0.3798; 0.3833 0.6048 0.6251; 0.3668 0.6062 0.8744; 0.3217 0.8486 0.1744; 0.4332 0.8443 0.4271; 0.3188 0.8399 0.6772; 0.4365 0.8397 0.9306; 0.6384 0.1442 0.1288; 0.6218 0.1430 0.3807; 0.6353 0.1456 0.6290; 0.6137 0.1446 0.8787; 0.5532 0.4077 0.1752; 0.6746 0.4040 0.4247; 0.5635 0.4072 0.6737; 0.6790 0.4075 0.9282; 0.6314 0.6444 0.1247; 0.6153 0.6448 0.3743; 0.6319 0.6422 0.6233; 0.6171 0.6439 0.8749; 0.5659 0.9141 0.1841; 0.6844 0.9098 0.4309; 0.5665 0.9106 0.6816; 0.6825 0.9109 0.9322; 0.8815 0.1125 0.1288; 0.8681 0.1069 0.3780; 0.8836 0.1050 0.6248; 0.8610 0.1107 0.8721; 0.8149 0.3456 0.1770; 0.9288 0.3442 0.4290; 0.8160 0.3404 0.6774; 0.9333 0.3389 0.9293; 0.8816 0.6059 0.1249; 0.8657 0.6058 0.3745; 0.8829 0.6060 0.6252; 0.8639 0.6001 0.8747; 0.8179 0.8401 0.1756; 0.9327 0.8419 0.4292; 0.8140 0.8407 0.6806; 0.9288 0.8310 0.9263"}}, "notes_on_the_results": {"doubts": ["The cell that is listed as the monoclinic phase is strongly distorted, and lies 35% of the way to the tetragonal phase."]}, "run_times": ["one phase's search with PET-MAD, and its r²SCAN+rVV10 relaxations in our DFT code, 10 runs (95 atoms): 679 to 3,521 s each on 4 vCPUs (AMD EPYC).", "tighter r²SCAN+rVV10 relaxations of the phases in our DFT code, 6 runs (95 atoms): 68 to 176 s each on 8 vCPUs (AMD EPYC 9755, Intel Xeon).", "one phase's r²SCAN+rVV10 relaxations in our DFT code as a clamped film, with starts and steps from PET-MAD, 6 runs (95 atoms): 248 to 583 s each on 8 vCPUs (AMD EPYC, AMD EPYC 9755, Intel Xeon).", "r²SCAN+rVV10 single points in our DFT code, with a search for lower electronic states and Bader charges (95 atoms): 2,077 s on 8 vCPUs (AMD EPYC 9755).", "the phases, bands and saddle relaxed again in r²SCAN, in our DFT code, with steps from PET-MAD (95 atoms): 1,960 s on 8 vCPUs (AMD EPYC 9755).", "tighter r²SCAN relaxations of the phases in our DFT code (95 atoms): 448 s on 8 vCPUs (AMD EPYC 9755).", "r²SCAN single points in our DFT code, with a search for lower electronic states (95 atoms): 948 s on 8 vCPUs (AMD EPYC 9755).", "the phases, bands and saddle relaxed again in PBEsol, in our DFT code, with steps from PET-MAD (95 atoms): 1,183 s on 8 vCPUs (AMD EPYC 9755).", "tighter PBEsol relaxations of the phases in our DFT code (95 atoms): 215 s on 8 vCPUs (AMD EPYC 9755).", "PBEsol single points in our DFT code, with a search for lower electronic states (95 atoms): 201 s on 8 vCPUs (AMD EPYC 9755).", "the phases, bands and saddle relaxed again in LDA, in our DFT code, with steps from PET-MAD (95 atoms): 1,580 s on 8 vCPUs (AMD EPYC 9755).", "tighter LDA relaxations of the phases in our DFT code (95 atoms): 193 s on 8 vCPUs (AMD EPYC 9755).", "LDA single points in our DFT code, with a search for lower electronic states (95 atoms): 188 s on 8 vCPUs (AMD EPYC 9755).", "HSE06 single points in our DFT code, with a search for lower electronic states (95 atoms): 77 s on one H100."]}